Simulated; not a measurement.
{"fragment": "AlCl3", "formula": "AlCl3", "covered_by": "CO*, 8 in the cell, or 8.5 a nm²", "face": "NiAl(110)", "about": "Part of a network of reactions for the thermal atomic layer deposition of NiAl on itself. The slab was cut from the crystal at rev-vdW-DF2's lattice (a = 2.881 Å), and is 6.2 Å thick, with its lowest 50% of atoms held and Al and Ni outermost. In rev-vdW-DF2 it had the lowest surface energy of 8 endings of 5 low-index faces that aren't polar, each in its smallest cell, at chemical potentials midway between those of the film's equilibria with its two neighbouring solids. In rev-vdW-DF2's tests of this slab with Cl, CO and an adatom, a finer k-mesh than the energies' moved an energy of adsorption by up to 0.02 eV (1.2%), a wider cell (where the site was the same) by 0.01 eV (1.1%), and more held layers by 0.04 eV (2.9%), where the percentages are of those energies' mean size.", "method": "Plane-wave PAW DFT in our DFT code. rev-vdW-DF2 made the structures and vibrations, from starts that learned potentials proposed, and r²SCAN+rVV10, optB88-vdW and RPBE are single points on those structures. optB88-vdW is close kin to rev-vdW-DF2, so their agreement shows little. RPBE has no dispersion, so it binds large fragments too weakly, to the slab and to each other. A star marks what is adsorbed. Energies are electronic, with no zero-point energy unless they say so. PET-MAD ran with D3 dispersion. The slab is Al32Ni32, with its lowest 32 atoms held, in a cell of 0.94 nm² by 25 Å, with a dipole correction. Its k-mesh is 2×2 shifted for structures and 3×3 for energies, which are extrapolated from a Gaussian smearing of 0.2 eV. Each energy had a search for lower electronic states. rev-vdW-DF2's also tested for a magnet, and the other methods have spin only where it found one. In a bond or a structure the slab's atoms are marked (s) and the layer's (l), and z is from the slab's highest atom under the layer alone. Atoms count as bonded within 1.22 times the sum of their covalent radii plus 0.1 Å, and hollows of different stacking aren't told apart. Wavenumbers are with the slab held still, so by the reduced mass the stretch of a bond to one of its atoms is too low, by up to about half where that atom is much the lighter. The layer is held still too, so the stretch of a heavy atom's bond to one of its light atoms can be several times too low. The layer's copies are spectators, and whatever the equation names is added to them. Every structure has that same count, which stay whole on the slab but are arranged anew, and its energy is taken against the layer alone, as its own search arranged it, which needn't be the lowest way. What is added can squeeze the spectators into the rest of a small cell, which can cost more than on a wide face at this coverage. Only a metal atom that is added, bare or in a complex, may bond to spectators, and not if one of its ligands is their like. Any other bond to one counts as another species, and so as another step. Whether such a layer would form, or last at a process's temperature, isn't tested here.", "the_layer_alone_in_rev-vdW-DF2": {"copies_by_their_bonds": {"C to 1 Ni": 8}}, "known_errors": ["Against 9 binding energies of H, O and small molecules on Ru, Rh and Ir, derived from measurements, the mean absolute error was 0.33 eV (29% of the mean size) in rev-vdW-DF2, 0.49 (43%) in r²SCAN+rVV10, 0.33 (29%) in optB88-vdW and 0.29 (25%) in RPBE. In rev-vdW-DF2, all of them were too strong. RPBE's error is mostly that of NH₃ and two alkanes, which it binds too weakly or not at all. In rev-vdW-DF2, 7 differences between them of over 0.2 eV (0.61 on average) were 25% off, and 100% had the right sign. So rev-vdW-DF2 missed our pass mark (0.2 eV and 25%, with differences under 50% off and 85% right in sign). Trends between faces are barely tested. No measured case had a halogen, a precursor or a large ligand, or was on Mo or a compound.", "In all 26 whole reactions that were checked against tabulated enthalpies (of metal halides, carbonyls and RuO₄), all four methods put the way from the gaseous precursor to the film too far uphill, by a mean 1.6 to 1.9 eV a molecule (47% to 57% of the mean size). Their spread doesn't show this error, and how it's shared among the steps is unknown.", "That check is of clean faces. Among spectators only two values were checked, water's binding among O on Ru and CO's barrier to burning among O on Rh (with 0.44 of a layer, against the measured 0.5), and the mean absolute error was 0.18 eV (20% of the mean size) in rev-vdW-DF2, 0.33 (37%) in r²SCAN+rVV10, 0.18 (21%) in optB88-vdW and 0.27 (30%) in RPBE. These are too few for a pass.", "A lower arrangement may exist. A fragment that is no step's reactant has seldom had such a start.", "Of 161 random states and tops on covered faces, a search twice as long from another seed found one lower by over 0.1 eV for 29 (18%), by 1.12 eV at most, and only a higher one for 25. It found one for 1 of the 2 that had none.", "In 14 random cases with no spin in the narrower cells, VASP's r²SCAN+rVV10 gave the saddles' heights over their two ends within 0.008 eV of this program's on average (1.0% of their mean size), and 0.04 eV at worst."], "search": "The learned potential PET-MAD relaxed 56 starts, and then 48 changes to the lowest. The starts brought the free molecule down onto the layer or into a hole in it, or took its poses from the clean face, so a lower form may lie behind a barrier. Another learned potential relaxed the lowest again. DFT relaxed 6 of the proposed structures.", "reaction": "AlCl3(g) → AlCl3*", "its_energy_eV": {"covered": {"rev-vdW-DF2": -0.67, "r²SCAN+rVV10": -0.79, "optB88-vdW": -0.83, "RPBE": 1.17, "range": "2.00 eV, 231% of their mean size (0.16 eV without RPBE)", "signs": "differ, but only by RPBE's"}, "clean": {"rev-vdW-DF2": -1.69, "r²SCAN+rVV10": -1.83, "optB88-vdW": -1.73, "RPBE": -0.78}}, "rise_from_the_clean_face_eV": {"rev-vdW-DF2": 1.02, "r²SCAN+rVV10": 1.03, "optB88-vdW": 0.91, "RPBE": 1.95, "range": "1.04 eV, 85% of their mean size (0.12 eV without RPBE)", "signs": "agree"}, "entrance": {"about": "A rough estimate of what it costs to get through the layer. PET-MAD pressed the molecule through the layer onto the slab and lifted it off in several ways, and DFT relaxed only the highest point of the lowest one or two, with the height of its centre held and springs that keep its bonds from stretching far, which can raise it. A point whose layer then moved by over 0.8 Å is passed over, so the easiest way in may be lower. It lay 2.4 Å from the slab. That is no saddle, it includes any rearranging of the layer, and the factor has no entropy. In rev-vdW-DF2 it takes 1.7 eV/Å to hold it there, so it's on a steep slope, and the top lies elsewhere.", "above_the_free_molecule_eV": {"rev-vdW-DF2": 0.52, "r²SCAN+rVV10": 0.27, "optB88-vdW": 0.48, "RPBE": 2.76, "range": "2.49 eV, 247% of their mean size (0.25 eV without RPBE)", "signs": "agree"}, "°C": [200, 300, 400], "log10_Boltzmann_factor": {"rev-vdW-DF2": [-5.6, -4.6, -3.9], "r²SCAN+rVV10": [-2.9, -2.4, -2.0], "optB88-vdW": [-5.2, -4.3, -3.6], "RPBE": [-29.4, -24.2, -20.6], "range": [26.5, 21.8, 18.6], "range_without_RPBE": [2.7, 2.2, 1.9]}}, "in_rev-vdW-DF2": {"bonded": "Cl to 1 Al (×2); Al to a spectator's O", "bonded_on_the_clean_face": "Al to 2 Al and 1 Ni; Cl to 1 Al (×2)", "bonds_to_the_slab_Å": {"Cl3–Al(s)": [2.65], "Cl4–Al(s)": [2.67]}, "own_bonds_Å": {"Al1–Cl2": 2.08, "Al1–Cl3": 2.19, "Al1–Cl4": 2.19}, "bader_charge_e": 0.03, "bader_charges_e": {"Al1": 2.43, "Cl2": -0.78, "Cl3": -0.81, "Cl4": -0.81}, "work_function_eV": {"the_layer_alone": 5.56, "with_it": 5.89}, "wavenumbers_cm-1": "40 60 93 118 136 162 179 183 293 417 429 579", "to_the_nearest_spectators_Å": ["Al1–O(l) 1.80", "Cl3–C(l) 2.99", "Cl4–C(l) 2.99"], "structure_Å": "Al1 0.00 0.00 3.45; Cl2 0.38 -0.26 5.48; Cl3 -0.11 2.09 2.79; Cl4 -2.00 -0.59 2.79; Al(s) -0.34 1.99 0.14; Al(s) -1.99 -0.34 0.14; O(l) 1.23 -0.87 2.46; C(l) 2.63 1.77 1.63; C(l) -0.79 -3.07 1.63"}, "notes": ["AlCl3* is bound differently on the clean face (Al to 2 Al and 1 Ni; Cl to 1 Al (×2)), so the two faces' values are of unlike states."], "run_times": ["a search for a fragment's layers with the learned potential PET-MAD (104 atoms): 2,151 s on 16 vCPUs (AMD EPYC).", "anneals by molecular dynamics, and relaxations with a learned potential, and not DFT (80 atoms): 96 s on one shared H100.", "relaxations with a learned potential, and not DFT, 2 runs (80 to 84 atoms): 1 s each on one shared H100.", "rev-vdW-DF2 relaxation of a slab in our DFT code, 11 runs (80 to 84 atoms): 92 to 282 s each on 16 vCPUs (AMD EPYC, Intel Xeon).", "rev-vdW-DF2 single point on a slab in our DFT code, with a search for lower electronic states, 6 runs (80 to 84 atoms): 23 to 725 s each on 16 vCPUs (AMD EPYC, Intel Xeon).", "a search for a fragment's poses with the learned potential PET-MAD (68 atoms): 430 s on 16 vCPUs (AMD EPYC).", "a search for a fragment's poses among spectators with the learned potential PET-MAD (84 atoms): 645 s on 16 vCPUs (Intel Xeon).", "r²SCAN+rVV10 single point on a slab in our DFT code, with a search for lower electronic states, 3 runs (80 to 84 atoms): 148 to 455 s each on 16 vCPUs (AMD EPYC, Intel Xeon).", "optB88-vdW single point on a slab in our DFT code, with a search for lower electronic states, 3 runs (80 to 84 atoms): 31 to 186 s each on 16 vCPUs (AMD EPYC, Intel Xeon).", "RPBE single point on a slab in our DFT code, with a search for lower electronic states, 3 runs (80 to 84 atoms): 40 to 71 s each on 16 vCPUs (Intel Xeon).", "rev-vdW-DF2 force constants of an adsorbate by finite differences in our DFT code (84 atoms): 309 s on 16 vCPUs (AMD EPYC).", "rev-vdW-DF2 relaxation with a molecule's height held in our DFT code, with the learned potential PET-MAD choosing the steps, 2 runs (84 atoms): 41 to 105 s each on 16 vCPUs (Intel Xeon)."]}